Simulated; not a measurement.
{"formula": "Sn5GeSe6", "space_group": "C2/m", "property": "optical response and colour of a metal", "method": {"name": "r²SCAN+rVV10", "program": "dft", "known_error": "In our tests on 21 metals, its reflectance near 633 nm missed the measured one by 4 percentage points in the median, but by 19 to 28 in copper, TiN and AuAl₂, and in an earlier test by 38 in VN."}, "notes": ["The spectrum is that of independent particles, without local fields or spin–orbit coupling. The free electrons' damping isn't calculated, but taken as 0.1 eV. The transitions between bands are smeared by 0.1 eV, and their lifetimes, which would smooth peaks and dips, are left out.", "A reflectance is a flat surface's at normal incidence, and the colour is that of its mirror reflection in daylight. They and ε are means over polarisations. The film is free-standing and has that mean ε, and the sunlight is AM1.5G. The sphere is far smaller than the wavelength, and a value for a range is a mean over photon energy.", "The remaining notes are on the crystal's structure and ground state.", "The ground state's two gaps alone don't show whether spin–orbit coupling has inverted the bands."], "caution": "Some of these results are doubtful; see the notes after them.", "values": {"unscreened_plasma_energy_of_free_electrons_eV": null, "polarisation_of_plasmon_and_onset": "none, as they are those of the mean ε", "lowest_plasmon_eV": null, "interband_onset_eV": null, "reflectance_percent": {"450 nm": 67, "550 nm": 66, "633 nm": 62, "650 nm": 61}, "permittivity_at_633_nm": {"ε1": 16, "ε2": 43}, "interband_ε2": {"0.5 eV": 18, "0.75 eV": 17, "1 eV": 22, "1.25 eV": 27, "1.5 eV": 33, "2 eV": 43, "3 eV": 20, "5 eV": 4.0}, "colour_CIELAB": {"L*": 85, "a*": -3, "b*": -2, "C*": 3}, "sunlight_absorbed_by_an_opaque_piece_percent": 40, "daylight_through_a_10_nm_film_percent": 8, "width_of_hyperbolic_range_eV": 0.0, "absorption_of_a_small_sphere_in_water_um2_per_um3": {"400 to 700 nm": 8.0, "700 to 1350 nm": 2.0}, "mean_interband_ε2_from_800_to_2500_nm": 23}, "structure": {"cell": {"a": 7.27, "b": 12.55, "c": 7.255, "beta": 109.38}, "sites": [["Sn", "2a", 0, 0, 0], ["Sn", "4g", 0, 0.3339, 0], ["Sn", "4h", 0, 0.1683, 0.5], ["Ge", "2d", 0, 0.5, 0.5], ["Se", "4i", 0.2599, 0, 0.7486], ["Se", "8j", 0.2416, 0.3389, 0.7418]], "relaxed_in": "r²SCAN+rVV10", "starting_structure": "a calculated one from the Alexandria database"}, "ground_state": {"method": "r²SCAN+rVV10", "program": "dft", "energy_above_hull_meV_per_atom": 56, "magnetic_order": "none"}, "notes_on_the_results": {"notes": ["In this method it is a semimetal, whose few free carriers depend on how the Fermi level is smeared. Their plasma energy comes out about 0.5 eV, which is too rough to count as a value, and the plasmon gets none either.", "Up to 8 eV, the mean ε₂ of the transitions between bands has local peaks of 46 at 2.2 eV and 4.5 at 7.4 eV. It is already over 1 at 0.3 eV, the lowest energy that is looked at, so no onset is given.", "The absorption of a small sphere of it in water has no strong, clear peak between 0.5 and 5 eV, but rises to 117 μm² per μm³ by 5 eV. The sphere's plasmon needs ε₁ near −3.5 and a small ε₂.", "The remaining notes are on the crystal's structure and ground state.", "The ground state's bands, in r²SCAN+rVV10, touch or overlap only slightly, and that functional can close a real gap."]}, "run_times": {"this_property": ["r²SCAN+rVV10 single point with independent-particle optics (12 atoms, 96 k-points, 86 empty bands): 62 min on 4 vCPUs (AMD EPYC)."]}}